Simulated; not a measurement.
{"formula": "TiCo2", "space_group": "Fd-3m", "property": "dilute substitutional solute", "of": {"solute": "Cu"}, "method": {"name": "r²SCAN supercell, relaxed in a fixed cell and corrected for its strain", "program": "dft", "known_error": "In pure non-magnetic metals, plain r²SCAN missed 22 measured heats of solution by 0.13 eV on average and up to 0.5, 32 changes of volume by 0.6 Å³ and up to 3.8, with transition metals' the worst, and 18 bindings with a vacancy by 0.07 eV and up to 0.2, and all three heats at saturation were 0.3 to 0.7 eV too high; no compound was checked; no magnet was checked in this functional."}, "notes": ["The remaining notes are on the crystal's structure and ground state.", "r²SCAN puts the magnetic metals Cr, Fe and Co too low in energy beside many of their compounds, so one that has been made can seem unstable, most of all where that element is among its competing phases.", "r²SCAN can give a metal moments that are too large, or that the real one lacks, and can choose the wrong order."], "values": {"replaces": "Ti", "heat_of_solution_from_its_element_eV": -0.1, "chemical_potential_of_the_replaced_atom_for_that_heat_from_its_element_eV": -0.82, "heat_of_solution_at_saturation_eV": -0.1, "change_of_volume_Å3_per_solute_atom": -3.2}, "structure": {"origin_choice": 2, "cell": {"a": 6.688}, "sites": [["Ti", "8a", 0.125, 0.125, 0.125], ["Co", "16d", 0.5, 0.5, 0.5]], "relaxed_in": "r²SCAN", "starting_structure": "a measured one from the Crystallography Open Database"}, "ground_state": {"method": "r²SCAN", "program": "dft", "energy_above_hull_meV_per_atom": 48, "magnetic_order": "ferrimagnetic"}, "notes_on_the_results": {"notes": ["One atom of Cu took the place of one of Ti or Co in a ferrimagnetic supercell of 48 atoms that repeats every 9.5 Å, and the atoms were relaxed in the fixed cell. Each of two unlike sites was calculated.", "Its heat of solution on Ti is −0.10 eV, counted from fcc Cu (space group Fm-3m), so dissolving it gives off heat. By these energies the host lies above a mixture of other phases, and so can't grow in equilibrium. The conditions that those would set stand in for its growth, with a chemical potential, counted from the element at 0 K, of −0.82 eV for Ti. The heat would be 0.47 eV on Co. None of the compounds of Cu that were calculated would form first in that growth, so the heat at saturation is the same. With little or no cost even then, it may dissolve far beyond the dilute limit, or form a compound that isn't listed. The host lies 48 meV per atom above its competing phases of other formulas, and is taken as level with them for the chemical potentials, which is a convention: setting them by the host and some of those phases could move a heat by many times that much.", "With the Cu on Ti, relaxing moves the nearest atoms: 12 Co by under 0.01 Å; 4 Ti by 0.15 Å inwards. The Cu stays on the site, and as nearest neighbours has 4 Ti at 2.74 Å and 12 Co at 2.77 Å. By the cell's stress and the host's bulk modulus, each atom of Cu would shrink the crystal by 3.2 Å³, or 26% of a mean atom's volume. The Cu has next to no moment. It changes the crystal's net moment by +1.16 μB.", "On Co the Cu would change the volume by +0.8 Å³, and has 6 Co at 2.38 Å and 6 Ti at 2.77 Å.", "No site between the atoms was calculated. Each cell was relaxed again after the Cu had been pushed 0.3 Å off its place, so that no symmetry could hold it. That gained no more than 0.02 eV. A lower form may still have been missed. Zero-point motion and the entropy of vibrations are left out."]}, "run_times": {"this_property": ["Choice of a supercell: 3 s on 16 vCPUs (Intel Xeon).", "r²SCAN single point, 3 runs (6 atoms, 12×12×12 k-mesh, spin-polarised): 12 to 15 s each on 4 vCPUs (AMD EPYC), summing to 40 s.", "r²SCAN single point, 6 runs (48 atoms, spin-polarised): from 22 s (3×3×3 k-mesh) to 1.8 min (6×6×6 k-mesh) on 16 vCPUs, summing to 4.9 min.", "r²SCAN relaxation in a fixed cell, 6 runs (48 atoms, 3×3×3 k-mesh, spin-polarised): from 30 s (4 steps) to 2.0 min (5 steps) on 16 vCPUs, summing to 6.4 min.", "Together these used 3.1 vCPU-hours.", "Its runs, timed or not, include those on the perfect crystal, but not any shared ones behind its elements' energies and its competing phases."]}}